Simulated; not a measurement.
{"title": "H• breaking the Si–N back bond of (*NH)₃SiF, from the Si side, on α-cristobalite SiO₂(101) with 4.9 single silanols per nm²", "sort": "a radical's attack on a back bond", "process": "chemical etching, by neutral molecules or atoms in a vacuum, with no ions, light or solvent", "equation": "(*NH)₃SiF + H(g) → (*NH)₂SiHF + *NH•", "notation": "A star marks an atom that is bound to the rest of the solid, a dot a dangling bond, and (g) one molecule or atom in the gas.", "surface": "α-cristobalite SiO₂(101) with 4.9 single silanols per nm². NH took the place of three of the O atoms that bind the reacting atom to the solid. On the reacting Si atom, F took the place of OH.", "molecules": ["H, hydrogen atom"], "series": [{"series": "A radical breaks one of a surface atom's bonds (the etchant: H; the surface: α-cristobalite SiO₂(101) with 4.9 single silanols per nm²; the site: 1; the bond: to *NH (a back bond); the atom's end groups: F; the atom's bonds to the solid: 3; the atom's replaced neighbours: 3 NH)", "what_changes": "the atom that the radical attacks", "here": "the reacting one"}, {"series": "A radical breaks one of a surface atom's bonds (the etchant: H; the surface: α-cristobalite SiO₂(101) with 4.9 single silanols per nm²; the site: 1; the atom's end groups: F; the atom's bonds to the solid: 3; the atom that the radical attacks: the reacting one; the kind of bond: one to the solid)", "what_changes": "the atom's replaced neighbours, and where an atom has unlike bonds the one that breaks", "here": "3 NH, bond to *NH (a back bond)"}], "method": {"slab": "The slab was cut from the bulk crystal, with two sheets of tetrahedra. Its lowest layers are held at the bulk's places, and their cut bonds are capped with H. Its top was annealed with the learned potential PET-MAD-S 1.6, and r²SCAN+rVV10 then chose among several forms. For this record DFT relaxed all but the 40 held atoms of the slab's 114 (Si₃₂N₃H₁₈O₆₀F), in a periodic cell of 12.86 by 12.86 Å at 99° (1.63 nm²) that is 22.5 Å high.", "dft": "Plane-wave PAW DFT, with a cutoff of 570 eV (around which the plane waves fade out), the Γ point alone, Gaussian smearing of 0.01 eV and a dipole correction. Each gas is one molecule in a box, at the same cutoff. Structures were converged on r²SCAN+rVV10's own forces, to 0.03 eV/Å unless a doubt says otherwise, by our optimiser, in which a learned potential only chooses the next point. Each energy is then a single point with a search for lower electronic states, magnetic ones included. The values in HSE06-D3(BJ), rev-vdW-DF2 and RPBE are such single points on r²SCAN+rVV10's structures, and not those methods' own minima or saddles. RPBE has no dispersion term, so can put a state that dispersion binds, as it does a large adsorbed molecule, far too high.", "search": "Paths were searched with the potential PET-MAD (PET-MAD-S 1.6, learned from r²SCAN without spin), with D3(BJ) added. From 3 choices of reacting atoms it relaxed 128 poses with the bonds half made, tried to climb from 5 of them to saddles, and drove the bonds from 42 other starts, and found 0 paths. 2 of the lowest paths were then tried in DFT. The record gives one that runs downhill from the gas if there is one, and otherwise the lowest, preferring those without side reactions. Each saddle has a negative curvature in DFT, and was followed down on both sides. A lower path, or another reaction altogether, may exist. Any barrier between the gas and the path's start wasn't searched for in DFT. Beside those counts, a second search from 21 new starts, with another learned potential, offered DFT two further paths. The path that is given came from it. Paths that begin after some other reaction were refused. The lowest product was also sought by a second search, from new starts. Products with no other broken bond were also sought from every side of the bond. In a further try DFT led the etchant to the bond along 3 open lines, which PET-MAD had helped to choose. On a line, one of the etchant's atoms was held near points 0.2 Å apart while the rest relaxed roughly, and was then let go. Saddles were sought freely from the humps of any line that ended as asked. Of 3 starts, none gave the step's new bonds with no other change, and none took the etchant to another atom or bond.", "clusters": "A value “on a cluster” is the slab's in HSE06-D3(BJ), plus the named method's less HSE06-D3(BJ)'s on H9FN3Si2, which is cut from each structure around the reacting atoms, with H on its 5 cut bonds. A gas is its own cluster. Those runs are the DFT code's, all-electron and scalar-relativistic, with the functionals in x2c-TZVPPall with added diffuse functions, and with no counterpoise correction. CCSD(T) is on restricted Hartree–Fock orbitals, with a frozen core and frozen natural orbitals, in x2c-TZVPPall, and MP2 adds the step to x2c-QZVPPall with diffuse functions, without extrapolating. Whatever the cluster leaves out, such as most of a molecule's binding by dispersion, stays the hybrid's. The lowest product has a cluster of its own, around its reacting atoms and any other changed bonds, which is cut from the surface before the step too. No test of that cut is given.", "zero_point_terms": "They are harmonic, from the vibrations of 10 atoms at and around the reacting bonds, with all the others held.", "warnings": "The optimiser's points go through the program's interface for dynamics, which can warn of a trajectory's energy whenever the search jumps to an unrelated structure. A real change of electronic state at a given structure shows against its single point, and is then listed as a doubt."}, "known_errors": ["For five abstractions of H from silanes and germane by H or Br atoms in the gas, whose measured activation energies are 0.03 to 0.22 eV, r²SCAN+rVV10 and HSE06-D3(BJ) gave no barrier, and CCSD(T) on r²SCAN+rVV10's paths was 67% too low, so all missed our mark. The highest step of one atom's removal didn't predict the measured activation energies of eight whole etches of Si and SiO₂, and missed our mark. Three of those, all by halogens or their atoms, had a stage for which no path to a stable product was found, and the other five were off by 0.8 eV on average (about 80%).", "In a random 44 steps with a whole barrier, a harder search from another seed moved that by a mean 0.04 eV (3%), and lowered no highest saddle by over 0.05 eV, but in two it found only a barrier 0.3 or 0.5 eV (5 or 48%) higher. Of eight with a partial or stray path, it lowered one by 1.05 eV (75% of those barriers' mean). Of 11 with no barrier, it gave a saddle in one. ", "Energies are electronic ones, extrapolated to no smearing, with no zero-point, thermal or entropy terms and no spin–orbit coupling. They hold for this slab and coverage, and the slab's size wasn't varied for this case."], "doubts": ["Semilocal DFT spreads an unpaired electron too widely, which usually lowers a radical's barriers, and can remove them.", "Some of these results are doubtful; see the notes after them."], "reacting_bonds": {"mechanism_searched": "The radical binds to the reacting Si atom, and the bond parts. An attack on the bond's other atom is another step.", "site_and_mechanism": "directly", "bonds_to_form": ["Si81–H115"], "bonds_to_break": ["Si81–N57"]}, "outcome": "The path reached no stable product. The atoms had to be dragged into the product's bonding, and fell out of it when they were let go. Any saddle among the states only leads to an intermediate on the way. But a separate search did find a product that holds, to which no path is given.", "values": [{"quantity": "barrier", "definition": "The path reached no stable product, so the barrier is unknown.", "eV": null}, {"quantity": "adsorption energy", "definition": "The energy of the path's start less that of the reactants apart. It's negative where the gas binds, before it reacts. Only places near the reacting sites were searched.", "eV": {"r²SCAN+rVV10": -0.1, "CCSD(T) on a cluster": -0.03, "HSE06-D3(BJ)": -0.04, "rev-vdW-DF2": -0.08, "RPBE": 0.08, "ωB97M-V on a cluster": 0.01}, "agreement": "The slab's 3 methods with dispersion agree on the sign, and span 0.06 eV. RPBE, without dispersion, has the opposite sign to r²SCAN+rVV10.", "zero_point_term_to_add_eV": {"r²SCAN+rVV10": 0.03}}, {"quantity": "reaction energy to the lowest product found", "definition": "The same equation's energy, to the lowest product of a separate search over sites and conformers, which a learned potential proposed and DFT relaxed. No path to that product was calculated. Its route or site: directly. In it N57 is bonded to H113 and Si53; Si81 is bonded to H115, F114, N78 and N85; H115 is bonded to Si81.", "eV": {"r²SCAN+rVV10": 1.05, "CCSD(T) on a cluster": 1.32, "HSE06-D3(BJ)": 1.24, "rev-vdW-DF2": 0.91, "RPBE": 1.02, "ωB97M-V on a cluster": 1.29}, "agreement": "The slab's 3 methods with dispersion agree on the sign, and span 0.33 eV, or 31% of r²SCAN+rVV10's value. RPBE, without dispersion, has the same sign as r²SCAN+rVV10."}], "notes": ["No rate is given, since the barrier or the vibrations that were calculated don't support one.", "CCSD(T) on a cluster gave no energy for the saddle. Its T₁ diagnostic of 0.039 is too large for one reference to be trusted."], "states": {"about": "All of these are r²SCAN+rVV10's, unless a key names another method. An atom's number is its place in the cell, and a bonded neighbour is any atom within about 1.3 times the sum of the covalent radii, which at a saddle can be a mere contact. Energies count from the surface before the step, with any arriving gas far away. An imaginary wavenumber is from DFT's curvature along a direction that the optimiser's model gave, so its size is a lower limit. Stiff vibrations are the harmonic ones above 1300 cm⁻¹, of the atoms around the reacting bonds alone. Atoms' moments are Hirshfeld's. A slab's gap and edges are those of the whole thin slab at its k-points, surface states and underside included, so they aren't the material's own. The dipole is the whole cell's, and is positive where its positive end is on top.", "in_order": [{"state": "the surface before the step", "is": "a minimum", "lengths_Å": {"Si81–N57": 1.7}, "stiff_vibrations_per_cm": [3516, 3519, 3546], "bonded_neighbours_Å": {"N57": "H113 1.02, Si53 1.70, Si81 1.70", "Si81": "F114 1.60, N85 1.70, N57 1.70, N78 1.71"}, "bader_charges_e": {"N57": -2.01, "Si81": 3.28}, "gap_eV": {"r²SCAN+rVV10": 5.53, "HSE06-D3(BJ)": 6.44}, "band_edges_from_the_vacuum_eV": {"r²SCAN+rVV10": {"highest_filled": -7.02, "lowest_empty": -1.49}, "HSE06-D3(BJ)": {"highest_filled": -7.77, "lowest_empty": -1.33}}, "dipole_e_Å": 0.0, "angles_deg": {"Si81–N57–Si53": 131}}, {"state": "the arriving gas", "is": "an atom of H", "bonded_neighbours_Å": {"H115": "none"}, "bader_charges_e": {"H115": 0.0}, "moments_muB": {"molecule": 1.0, "H115": 1.0}}, {"state": "the path's start", "is": "a minimum", "energy_eV": -0.1, "lengths_Å": {"Si81–H115": 3.37, "Si81–N57": 1.7}, "stiff_vibrations_per_cm": [3495, 3523, 3549], "bonded_neighbours_Å": {"N57": "H113 1.01, Si81 1.70, Si53 1.70", "Si81": "F114 1.60, N57 1.70, N85 1.71, N78 1.71", "H115": "none"}, "bader_charges_e": {"N57": -2.01, "Si81": 3.28, "H115": 0.0}, "moments_muB": {"cell": 1.0, "H115": 0.86}, "gap_eV": {"r²SCAN+rVV10": 3.87, "HSE06-D3(BJ)": 5.77}, "dipole_e_Å": 0.0}, {"state": "the saddle", "is": "a saddle", "energy_eV": 0.89, "lengths_Å": {"Si81–H115": 1.56, "Si81–N57": 1.82}, "angles_deg": {"N57–Si81–H115": 172}, "imaginary_wavenumber_per_cm": 341, "stiff_vibrations_per_cm": [1766, 3477, 3501, 3536], "bonded_neighbours_Å": {"N57": "H113 1.02, Si53 1.72, Si81 1.82", "Si81": "H115 1.56, F114 1.65, N78 1.73, N85 1.78, N57 1.82", "H115": "Si81 1.56"}, "bader_charges_e": {"N57": -1.77, "Si81": 3.22, "H115": -0.61}, "moments_muB": {"cell": 1.0, "N85": 0.43, "N57": 0.25}, "gap_eV": {"r²SCAN+rVV10": 0.88, "HSE06-D3(BJ)": 1.56}, "dipole_e_Å": -0.12}, {"state": "intermediate 1", "is": "a minimum", "energy_eV": 0.79, "lengths_Å": {"Si81–H115": 1.5, "Si81–N57": 1.91}}, {"state": "the path's end", "is": "no minimum, but the point to which the atoms were dragged", "energy_eV": 1.0, "lengths_Å": {"Si81–H115": 1.48, "Si81–N57": 2.43}}]}, "structures": {"about": "Positions in Å of the reacting groups and the atoms that hold them, with the vacuum along +z. The minima and saddles are r²SCAN+rVV10's. The slab is periodic in its plane, so two bonded atoms may be printed a cell apart.", "the path's start": "Si53 6.29 9.89 11.28; N57 5.15 11.12 11.56; N78 3.75 13.28 12.52; Si81 5.11 12.29 12.80; N85 6.49 13.26 12.99; H113 4.64 11.36 10.72; F114 5.00 11.48 14.17; H115 5.05 15.12 14.62", "the saddle": "Si53 6.28 9.96 11.30; N57 5.27 11.32 11.58; N78 3.76 13.25 12.55; Si81 5.04 12.24 13.13; N85 6.66 12.92 12.92; H113 5.22 11.91 10.75; F114 4.93 10.81 13.95; H115 5.02 12.96 14.52"}, "notes_on_the_results": {"doubts": ["Another proposed path, which might be lower, came to nothing in DFT. The path has a hump, at which no saddle was found."]}, "run_times": ["relaxations with the learned potential PET-MAD and D3(BJ) (114 atoms): 102 s on 8 vCPUs (Intel Xeon).", "r²SCAN+rVV10 relaxation, with the learned potential PET-MAD choosing the steps, 7 runs (114 to 115 atoms): 35 to 421 s each on 16 vCPUs (AMD EPYC, Intel Xeon).", "r²SCAN+rVV10 single point, with a search for lower electronic states, 11 runs (114 to 115 atoms): 60 to 356 s each on 16 vCPUs (AMD EPYC, Intel Xeon, Intel Xeon Platinum 8488C).", "search for the step's paths with the learned potential PET-MAD and D3(BJ) (115 atoms): 3,157 s on 16 vCPUs (Intel Xeon).", "starts for a second search with the learned potential PET-MAD and D3(BJ) (115 atoms): 316 s on 8 vCPUs (Intel Xeon).", "searches for saddles and their ends with a learned potential, and not DFT (115 atoms): 49 s on one shared H100.", "single points on a second search's paths with the learned potential PET-MAD and D3(BJ) (115 atoms): 89 s on 4 vCPUs (Intel Xeon).", "r²SCAN+rVV10 relaxation of a molecule in the DFT code, with the learned potential PET-MAD choosing the steps (1 atoms): 28 s on 8 vCPUs (AMD EPYC).", "r²SCAN+rVV10 single point of a molecule in the DFT code, with a search for lower electronic states (1 atoms): 33 s on 8 vCPUs (AMD EPYC).", "r²SCAN+rVV10 search for saddles and their ends in the DFT code, with the learned potential PET-MAD choosing the steps (115 atoms): 6,544 s on 16 vCPUs (Intel Xeon).", "search for the lowest product with the learned potential PET-MAD and D3(BJ) (115 atoms): 465 s on 16 vCPUs (AMD EPYC).", "first guesses at the step's saddles with the learned potential PET-MAD and D3(BJ) (115 atoms): 391 s on 16 vCPUs (AMD EPYC).", "relaxations with a learned potential, and not DFT (115 atoms): 60 s on one shared H100.", "checks of the proposed structures with the learned potential PET-MAD and D3(BJ) (115 atoms): 22 s on 8 vCPUs (AMD EPYC).", "rev-vdW-DF2 single point, with a search for lower electronic states, 2 runs (114 to 115 atoms): 54 to 87 s each on 16 vCPUs (AMD EPYC, Intel Xeon).", "RPBE single point, with a search for lower electronic states, 2 runs (114 to 115 atoms): 39 to 120 s each on 16 vCPUs (Intel Xeon).", "HSE06-D3(BJ) single point, with a search for lower electronic states, 2 runs (114 to 115 atoms): 322 to 663 s each on 16 vCPUs (AMD EPYC 9755, Intel Xeon).", "ωB97M-V single point, with a search for lower electronic states (115 atoms): 706 s on 16 vCPUs (Intel Xeon).", "rev-vdW-DF2 single point of a molecule in the DFT code, with a search for lower electronic states (1 atoms): 14 s on 8 vCPUs (AMD EPYC).", "RPBE single point of a molecule in the DFT code, with a search for lower electronic states (1 atoms): 9 s on 8 vCPUs (AMD EPYC).", "HSE06-D3(BJ) single point of a molecule in the DFT code, with a search for lower electronic states (1 atoms): 10 s on 8 vCPUs (AMD EPYC).", "rev-vdW-DF2 single points on 2 structures in the DFT code, with a search for lower electronic states (115 atoms): 414 s on 16 vCPUs (Intel Xeon).", "RPBE single points on 2 structures in the DFT code, with a search for lower electronic states (115 atoms): 125 s on 16 vCPUs (Intel Xeon).", "HSE06-D3(BJ) single points on 2 structures in the DFT code, with a search for lower electronic states (115 atoms): 486 s on 16 vCPUs (AMD EPYC).", "r²SCAN+rVV10 force constants by finite differences in the DFT code (1 atoms): 32 s on 8 vCPUs (AMD EPYC).", "r²SCAN+rVV10 force constants by finite differences in the DFT code, 3 runs (114 to 115 atoms): 749 to 2,381 s each on 16 vCPUs (AMD EPYC 9755, Intel Xeon).", "search for open lines to the bond with the learned potential PET-MAD and D3(BJ) (115 atoms): 352 s on 16 vCPUs (Intel Xeon).", "r²SCAN+rVV10 search for a direct attack in the DFT code, with the learned potential PET-MAD choosing the steps, 3 runs (115 atoms): 452 to 1,323 s each on 16 vCPUs (AMD EPYC, Intel Xeon).", "search for an intact product with the learned potential PET-MAD and D3(BJ) (115 atoms): 583 s on 16 vCPUs (Intel Xeon).", "single points of a molecule or a capped cluster in HSE06-D3(BJ), ωB97M-V, r²SCAN+rVV10, in a triple-zeta basis, in the DFT code, 5 runs (1 to 15 atoms): 4 to 31 s each on 8 vCPUs (AMD EPYC, AMD EPYC 9755, Intel Xeon).", "CCSD(T) of a molecule or a capped cluster in a triple-zeta basis, with MP2 in a quadruple-zeta one, in the DFT code, 4 runs (14 to 15 atoms): 21 to 719 s each on 16 vCPUs (AMD EPYC, AMD EPYC 9755, Intel Xeon).", "CCSD(T) of a molecule or a capped cluster in a triple-zeta basis, with MP2 in a quadruple-zeta one, in the DFT code (1 atoms): 3 s on 8 vCPUs (AMD EPYC)."]}